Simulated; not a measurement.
{"material": "A free film of non-polar orthorhombic (Pbcn) ZrO2 with (011) faces, 3 layers of cations thick, at its crystal's own lattice, bare", "series": ["A free film of non-polar orthorhombic (Pbcn) ZrO2 with (011) faces, at its crystal's own lattice, bare. What changes is the thickness.", "A free film of ZrO2 with faces that come from the fluorite cube's {110}, 3 layers of cations thick, at its crystal's own lattice, bare. What changes is the phase and its face.", "A free film of a compound in the phase non-polar orthorhombic (Pbcn) with (011) faces, 3 layers of cations thick, at its crystal's own lattice, bare. What changes is the compound."], "method": "Plane-wave PAW DFT in VASP 6.6.1, with static nuclei and a 600 eV cutoff, on a neutral periodic film of Zr6O12 with 14 Å of vacuum and a dipole correction. It was cut from the crystal's r²SCAN+rVV10 structure (indexed on a cell of 5.029, 5.615 and 5.183 Å at 90.0°, 90.0° and 90.0°), with a face of 5.029 × 7.641 Å at 90.0°. Energies are on a 2×1 k-mesh that is shifted off Γ. Levels are on a 2×2 one with Γ, which can miss a band's edge, and so are HSE06's energies, as differences from r²SCAN+rVV10's. One-shot HSE06 is HSE06's energy and levels on r²SCAN+rVV10's orbitals, without self-consistency. There is no vibrational energy, substrate or electrode. The learned potential PET-MAD, with an electrostatic term of ours, relaxed 834 arrangements of a face on 3 cuts of the crystal, with the inside held, and then 47 whole films. It also relaxed 7 starts made from the forms that like films take at another thickness or strain, in a smaller cell or in a like compound. With steps from PET-MAD, r²SCAN+rVV10 relaxed 8 structures, and this is the lowest. The others ended +0.00, +0.00, +0.92, +0.92, +0.92, +4.61 and +4.61 eV from it. One that only DFT keeps may have little or no barrier against leaving its phase. No larger cell was searched, and no other phase unless this film or a like one fell into it. Every atom was free, with no symmetry. The other functionals' values are single points on that structure and on its crystal's. Quantum ESPRESSO's are from its version 7.5, on PseudoDojo's norm-conserving files at 90 Ry. By our own marks, a film keeps its phase if at most a twentieth of its middle layers' bonds break, as few are new, and as vectors they lie within 0.35 Å of the crystal's on average. A bond that moves by over 1.2 Å counts as broken.", "known_errors": ["r²SCAN+rVV10's bare surface energies, as means over Wulff shapes, against 17 measured on oxides, nearly all by calorimetry on powders: 28% off on average (our mark is 25%), and 7 are too large in size; the changes between them are 79% off (mark 50%), and 37 of 49 go the right way. This missed our marks. The measurements disagree too: monoclinic ZrO2 has 3.45 J/m² by its heat of solution (Radha et al., 2009), and 1.93 by that of adsorbing water (Drazin and Castro, 2015).", "r²SCAN+rVV10's shifts of the outer atoms, against 18 from diffraction on TiO2, Al2O3, MgO and ZnO: 64% off on average (our mark is 40%), and 12 are too large in size; 16 of 18 have the right sign. This missed our marks.", "The crystals' ionisation energies in HSE06, one-shot or self-consistent, against 9 from photoemission on oxides and GaN: 7% off on average (our mark is 10%), and 3 are too large in size; the changes between them are 71% off (mark 50%), and 24 of 27 go the right way. This missed our marks.", "A search with twice the effort, from another seed, found a lower form, by over 0.02 J/m², in 0 of 40 bare films that keep their phase. The largest gain was 0.00 J/m², or 0% of their mean surface energy.", "The records give the forms so found, but a film with no such start may have missed as much.", "In PBEsol, Quantum ESPRESSO's energies for each area differ from VASP's by 1.1% on average, in 82 of our bare films.", "On average over the 319 of our bare ZrO2 films that had both, one-shot HSE06 differs from self-consistent HSE06 by 0.2% in the energy for each area, +0.05 eV (+0.6%) in the ionisation energy and +0.12 eV (+2.4%) in the gap."], "doubts": ["Some of these results are doubtful; see the notes after them."], "thickness_at_the_crystal's_density_nm": 0.57, "r²SCAN+rVV10_phase": "Of the 18 bonds that its middle has as cut, it has broken 0, and it has made 2 new. As vectors they lie 0.46 Å from the crystal's. The coordination there is 5.5. So it has left its phase, as it was cut.", "energies": {"about": "The film's energy over that of its crystal, for the area of its two faces, so it's their mean.", "excess_energy_J_per_m2": {"r²SCAN+rVV10": 1.621, "r²SCAN": 1.422, "PBEsol": 1.289, "LDA": 1.496, "one-shot HSE06": 1.291, "HSE06": 1.289, "PBEsol in Quantum ESPRESSO": 1.3, "spread_as_percent_of_the_main_value": 20}, "the_compound's_usual_phase": "monoclinic (P2₁/c)", "the_film's_energy_over_that_phase's_crystal_meV_per_cation": {"r²SCAN+rVV10": 1438.7, "r²SCAN": 1263.1, "PBEsol": 1189.8, "LDA": 1394.1, "one-shot HSE06": 1141.0, "HSE06": 1142.7}, "its_own_crystal's_part_of_that_meV_per_cation": {"r²SCAN+rVV10": 142.5, "r²SCAN": 125.9, "PBEsol": 159.5, "LDA": 198.1, "one-shot HSE06": 108.6, "HSE06": 112.1}}, "r²SCAN+rVV10_stress": {"about": "The film's stress beyond its crystal's, as the mean of its two faces. It's positive where a face would shrink, and x is along the cell's first axis.", "excess_stress_N_per_m": {"xx": -1.33, "yy": -1.18, "xy": 0.34}}, "levels_eV": {"the_top's_vacuum_over_the_bottom's": {"r²SCAN+rVV10": 0.0, "r²SCAN": 0.0, "PBEsol": 0.0, "LDA": 0.0, "HSE06": 0.0}, "about_the_edges": "Against the vacuum beside each face. The film's own edges are its last filled and first empty levels, wherever in the film they lie.", "the_film's_own_edges": {"r²SCAN+rVV10": {"top": {"ionisation_energy": 7.62, "electron_affinity": 3.41}, "bottom": {"ionisation_energy": 7.62, "electron_affinity": 3.42}, "gap": 4.2}, "one-shot HSE06": {"top": {"ionisation_energy": 8.38, "electron_affinity": 3.0}, "bottom": {"ionisation_energy": 8.38, "electron_affinity": 3.0}, "gap": 5.38}, "HSE06": {"top": {"ionisation_energy": 8.36, "electron_affinity": 3.07}, "bottom": {"ionisation_energy": 8.37, "electron_affinity": 3.08}, "gap": 5.29}}}, "r²SCAN+rVV10_structure": {"about": "Coordinations are Hoppe's effective ones, with their weighted bond lengths. An anion's charge is Bader's, with its hydrogens'. A face's anions are those down to 1.2 Å under its outer layer of cations. As cut, each layer has cations at more than one height, and the spacings are between the layers' mean heights, not between single planes.", "space_group_within_0.05_A": "P-1", "its_cut_leaves_two_like_faces": true, "the_crystal": {"coordination": 5.7, "bond_A": 2.096, "bader_charge_e": 2.69, "anions": ["8 O on 3 cations at 2.11 Å, -1.34 e"]}, "layers_of_cations_from_the_top": {"coordination": [4.5, 5.5, 4.5], "bond_A": [2.025, 2.073, 2.025], "bader_charge_e": [2.56, 2.64, 2.56]}, "spacings_between_them_A": [1.606, 1.607], "their_changes_from_the_crystal's_percent": [-15.6, -15.6], "each_face's_anions_and_any_foreign_ones_inside": {"top": ["3 O on 2 cations at 1.97 Å, -1.25 e", "1 O on 3 cations at 2.11 Å, -1.32 e"], "bottom": ["3 O on 2 cations at 1.97 Å, -1.25 e", "1 O on 3 cations at 2.11 Å, -1.32 e"]}, "cell_A": [[5.029, 0.0, 0.0], [0.0, 7.641, 0.0], [0.0, 0.0, 19.3]], "fractional_positions": {"O": "0.8786 0.4416 0.6378; 0.2860 0.0629 0.6157; 0.7497 0.8515 0.6010; 0.2905 0.4611 0.5573; 0.7507 0.1935 0.5193; 0.2125 0.7920 0.5062; 0.7912 0.5775 0.4938; 0.2526 0.1761 0.4807; 0.7131 0.9083 0.4428; 0.2538 0.5179 0.3990; 0.7172 0.3065 0.3844; 0.1247 0.9280 0.3622", "Zr": "0.0644 0.2534 0.5838; 0.9754 0.6467 0.5827; 0.5049 0.9670 0.5365; 0.4986 0.4026 0.4636; 0.0284 0.7228 0.4173; 0.9390 0.1161 0.4163"}}, "notes_on_the_results": {"doubts": ["ZrO2's free Pbcn crystal isn't quite a minimum in r²SCAN+rVV10. ", "This film has left the phase that it was cut from, so its values are those of what it became, and its energy for each area isn't that phase's surface energy. "]}, "run_times": ["a search of the faces with the learned potential PET-MAD, 3 runs (18 atoms): 138 to 244 s each on 16 vCPUs (AMD EPYC, Intel Xeon).", "relaxations with the learned potential PET-MAD, 3 runs (18 atoms): 26 to 36 s each on 8 vCPUs (AMD EPYC, Intel Xeon).", "a film's PBEsol single point in Quantum ESPRESSO (18 atoms): 97 s on 8 vCPUs (AMD EPYC).", "a crystal's PBEsol single point in Quantum ESPRESSO (12 atoms): 33 s on 8 vCPUs (AMD EPYC)."]}